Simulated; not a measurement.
{"formula": "La3RuI3", "space_group": "P2_1/m", "property": "Seebeck coefficient against doping and temperature", "of": {"carriers": "electrons"}, "method": {"name": "Boltzmann equation at a constant relaxation time, on HSE06's bands with spin–orbit coupling, as our own script fitted them to its levels and r²SCAN's", "program": "The DFT code and BoltzTraP2 26.3.1", "known_error": "In our tests on five undoped semimetals at 300 K, it had the wrong sign in two, and missed the measured coefficients by 8 to 79 μV/K, while it gave another, Fe₂VAl, a false gap of about 1 eV. In later tests with the DFT code on ScAs and WSi₂, whose bands overlap by over 1 eV, it had the right signs, and missed their small coefficients by up to 7 μV/K. In our tests on 16 doped crystals with gaps under 1 eV in r²SCAN, it missed 66 measured coefficients by 20 μV/K in the median, and nine in ten by under 70."}, "notes": ["BoltzTraP2 interpolated the bands from 656 k-points that symmetry leaves distinct, and misses further points near the edges by about 2 meV.", "The undoped values hang on the gap, and the coefficient above all on the assumption that electrons and holes have the same relaxation time.", "Each mass is that of one parabolic band with as many electrons and the same conductivity or Seebeck coefficient. Those are of the electrons alone, and count the undoped crystal's own among them.", "While one sign of carrier conducts, the coefficient depends on how the relaxation time changes with energy, and not on its length. The second set of values has scattering in proportion to the density of states, which in doped crystals missed measurements by more, nearly always falling short, and sometimes had the wrong sign.", "Doping only moves the Fermi level in the static crystal's bands, which is crude at 10²¹ per cm³. Phonon drag and polarons are left out, and whether the crystal can be so doped or so heated isn't calculated."], "caution": "Some of these results are doubtful; see the notes after them.", "values": {"net_doping_per_cm3": [1e+18, 1e+19, 1e+20, 1e+21], "seebeck_coefficient_microvolt_per_K": {"300 K": [21, -176, -192, -40], "600 K": [44, 30, -91, -68], "900 K": [48, 45, 8, -72]}, "seebeck_coefficient_with_scattering_by_density_of_states_microvolt_per_K": {"300 K": [54, -139, -185, 25], "600 K": [52, 40, -65, -16], "900 K": [59, 57, 30, -25]}, "seebeck_coefficient_by_axis_microvolt_per_K": {"best conducting": {"300 K": [7, -187, -193, -38], "600 K": [36, 21, -98, -66], "900 K": [42, 39, 1, -72]}, "second": {"300 K": [219, 35, -168, -75], "600 K": [171, 165, 3, -100], "900 K": [130, 128, 86, -101]}, "third": {"300 K": [104, -97, -144, -50], "600 K": [107, 94, 33, -72], "900 K": [105, 102, 92, -45]}}, "conductivity_over_relaxation_time_1e18_per_ohm_m_s": {"300 K": [1.0, 1.2, 7.3, 43], "600 K": [8.0, 7.9, 9.0, 36], "900 K": [17, 16, 16, 30]}, "conductivity_over_relaxation_time_by_axis_1e18_per_ohm_m_s": {"best conducting": {"300 K": [2.9, 3.5, 21, 120], "600 K": [22, 22, 25, 100], "900 K": [46, 46, 45, 85]}, "second": {"300 K": [0.17, 0.14, 0.58, 3.6], "600 K": [1.1, 1.0, 0.82, 3.2], "900 K": [2.0, 2.0, 1.8, 3.0]}, "third": {"300 K": [0.1, 0.11, 0.49, 1.6], "600 K": [0.81, 0.79, 0.74, 1.5], "900 K": [1.8, 1.8, 1.6, 1.5]}}, "undoped_seebeck_coefficient_microvolt_per_K": {"300 K": 49, "600 K": 46, "900 K": 49}, "undoped_seebeck_coefficient_with_scattering_by_density_of_states_microvolt_per_K": {"300 K": 78, "600 K": 54, "900 K": 59}, "undoped_seebeck_coefficient_by_axis_microvolt_per_K": {"best conducting": {"300 K": 35, "600 K": 38, "900 K": 43}, "second": {"300 K": 234, "600 K": 171, "900 K": 131}, "third": {"300 K": 128, "600 K": 108, "900 K": 105}}, "undoped_conductivity_over_relaxation_time_1e18_per_ohm_m_s": {"300 K": 1.1, "600 K": 8.0, "900 K": 17}, "undoped_conductivity_over_relaxation_time_by_axis_1e18_per_ohm_m_s": {"best conducting": {"300 K": 2.9, "600 K": 22, "900 K": 46}, "second": {"300 K": 0.17, "600 K": 1.1, "900 K": 2.0}, "third": {"300 K": 0.11, "600 K": 0.81, "900 K": 1.8}}, "undoped_carriers_of_each_sign_per_cm3": {"300 K": 6e+18, "600 K": 5.9e+19, "900 K": 1.6e+20}, "fermi_level_above_the_conduction_band_bottom_eV": {"300 K": [-0.07, -0.06, 0.0, 0.15], "600 K": [-0.08, -0.08, -0.04, 0.12], "900 K": [-0.09, -0.08, -0.06, 0.09]}, "conductivity_mass_in_electron_masses": {"300 K": [0.38, 0.38, 0.39, 0.66], "600 K": [0.51, 0.51, 0.52, 0.79], "900 K": [0.72, 0.72, 0.73, 1.0]}, "seebeck_mass_in_electron_masses": {"300 K": [2.1, 2.1, 2.0, 1.3], "600 K": [1.6, 1.6, 1.6, 1.2], "900 K": [1.4, 1.4, 1.4, 1.1]}, "highest_power_factor_over_relaxation_time_1e10_W_per_m_K2_s": {"300 K": 27, "600 K": 28, "900 K": 17}, "doping_at_that_power_factor_per_cm3": {"300 K": 1e+20, "600 K": 4e+20, "900 K": 8e+20}, "seebeck_coefficient_at_that_power_factor_microvolt_per_K": {"300 K": -176, "600 K": -121, "900 K": -80}, "gap_of_these_bands_eV": 0.14}, "structure": {"cell": {"a": 9.445, "b": 4.363, "c": 12.378, "beta": 93.4}, "sites": [["La", "2e", 0.0977, 0.25, 0.396], ["La", "2e", 0.1185, 0.25, 0.8334], ["La", "2e", 0.6792, 0.25, 0.3762], ["Ru", "2e", 0.1164, 0.25, 0.6336], ["I", "2e", 0.1376, 0.25, 0.12], ["I", "2e", 0.6091, 0.25, 0.6385], ["I", "2e", 0.6257, 0.25, 0.114]], "relaxed_in": "r²SCAN+rVV10", "starting_structure": "a measured one from the Crystallography Open Database"}, "ground_state": {"method": "r²SCAN+rVV10", "program": "dft", "energy_above_hull_meV_per_atom": 0, "magnetic_order": "none"}, "notes_on_the_results": {"notes": ["The bands are r²SCAN's, corrected by a fit to HSE06's own levels at 47 k-points. Near the edges the fit misses a point that is left out of it by about 17 meV, on average.", "The bands have a gap of 0.14 eV, against an overlap of 0.01 eV in r²SCAN with spin–orbit coupling. A narrow gap or an overlap can change much with the method, and these results with it. HSE06 was made self-consistent on a thin k-mesh, which can widen a narrow gap by about 0.05 eV. HSE06 places f bands only roughly, so these results would be unreliable if the narrow f bands of La lay near a band edge, which this calculation doesn't tell.", "Within 0.3 eV of their bottom, the conduction bands have minima at a point near k = (0.4, 0.29, −0.47) (2 valleys), at the zone-boundary point k = (0, 0, 0.5) (one valley, 0.13 eV higher), at a point near k = (0.02, 0.27, −0.22) (2 valleys, 0.14 eV higher), at a point near k = (0.5, 0.3, 0) (2 valleys, 0.14 eV higher) and further off at other points. Here k is in the reciprocal axes of the conventional cell. Near the valence band's top the fit misses one of HSE06's own levels by 36 meV. Valleys with a barrier of under 15 meV between them count as one.", "If the real crystal has a gap, even HSE06 may leave it too narrow or closed, since the structure was relaxed without one, which can move the bonds that set it.", "The undoped crystal's own electrons and holes change the coefficient by 10 μV/K or more up to 10¹⁹ per cm³ at 300 K, up to 10²⁰ at 600 K and up to 10²¹ at 900 K, and the second set's often at heavier doping and lower temperature too. Those values, of which some even have their sign reversed, hang on the gap, and on giving electrons and holes the same relaxation time.", "The values without an axis are for grains of all orientations side by side. In so low a symmetry the axes are the conductivity's principal ones, which are found anew at each doping and temperature. It can conduct under 5% as well along the second and along the third as it does at best, so the coefficient there is of little use, and a few carriers of the other sign can set it.", "The highest power factor is sought among the dopings of 10¹⁷ to 10²¹ per cm³ that give the coefficient the carriers' own sign, and leave the Fermi level within 0.5 eV of the gap. At 900 K its coefficient is under 100 μV/K in size, so the carriers' own conduction of heat would leave a poor thermoelectric.", "The remaining notes are on the crystal's structure and ground state.", "Learned potentials relaxed some other structures of this formula and put them higher, and DFT didn't calculate them, so one may still be lower.", "The ground state's bands, in r²SCAN+rVV10, touch or overlap only slightly, and that functional can close a real gap."]}, "run_times": {"this_property": ["r²SCAN single point (14 atoms, 24 k-points): 31 s on 4 vCPUs (Intel Xeon).", "r²SCAN single point (14 atoms, 168 k-points): 24 s on 16 vCPUs (Intel Xeon).", "r²SCAN single point with band energies, 3 runs (14 atoms, 100 k-points): from 36 s (bands at 53 k-points) to 65 s (bands at 140 k-points) on 16 vCPUs (Intel Xeon), summing to 2.7 min.", "r²SCAN+SOC single point with band energies, 15 runs (14 atoms, 120 k-points): from 79 s (bands at 4 k-points) to 5.9 min (bands at 67 k-points) on 16 vCPUs (Intel Xeon), summing to 53 min.", "Gaussian-process model of a hybrid's correction to the bands, 4 runs: 2 to 4 s each on 4 vCPUs (Intel Xeon), summing to 12 s.", "HSE06+SOC single point with band energies, 6 runs (14 atoms, 8 k-points, light settings): from 2.4 min (bands at 6 k-points) to 4.6 min (bands at 9 k-points) on 32 vCPUs (Intel Xeon), summing to 19 min.", "BoltzTraP2, band interpolation and Boltzmann transport (14 atoms, 8 bands, 656 irreducible k-points): 11 s on 4 vCPUs (Intel Xeon).", "BoltzTraP2, band interpolation and search for valleys (14 atoms, 8 bands, 656 irreducible k-points): 9 s on 4 vCPUs (Intel Xeon).", "Together these used 25 vCPU-hours."]}}